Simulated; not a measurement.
{"formula": "HfTeO5", "space_group": "C2/c", "property": "lattice thermal conductivity", "of": {"temperature_K": 600}, "method": {"name": "the phonons' Boltzmann equation with three-phonon, four-phonon and isotope scattering, and wave-like tunnelling between branches, on forces from r²SCAN", "program": "The DFT code, phono3py 4.13 and FourPhonon 1.3, with our own scripts for the force constants", "known_error": "In our test of r²SCAN near 300 K on 44 crystals that are bonded in three dimensions, it lay typically 13% above single crystals' measured values and 50% above polycrystals', and one in ten was off by a factor of 2."}, "notes": ["The crystal is taken as perfectly ordered, and any mixing of its elements on one kind of site, as in a solid solution, would usually lower the conductivity, and greatly if their masses differ widely.", "The conductivity is a mean over directions, for the perfect lattice as it is at 0 K, whether or not that survives to this temperature.", "The force constants were fitted to the forces in 100 randomly displaced supercells, with Born charges found by perturbation theory with r²SCAN.", "The strongest bonds set the cubic forces' share, which says little of a loosely held atom.", "The carriers' medians are weighted by the heat that each mode carries, and that of the free path needn't be the product of the other two. These medians follow whichever modes still carry the heat, so more scattering can raise them.", "The carriers' speed along a direction is only its part that way, and the figures that name no direction are of the mean.", "Branches are counted from the lowest at each wavevector.", "The phonons' mesh has 630 wavevectors, and a listed mode's share of the heat is that of all its equivalent wavevectors together. The modes nearest Γ also stand for the longer waves that the mesh misses, so their shares, and those of the lowest frequencies, depend on the mesh.", "Tunnelling between branches is in the conductivity, and is left out of the shares of the heat and of the medians.", "An element's sites are numbered in the order in which the structure lists them.", "Wavevectors q are in the reciprocal axes of the conventional cell.", "The values leave out spin–orbit coupling.", "The remaining notes are on the crystal's structure and ground state.", "The gap in r²SCAN is typically 20 to 30% too narrow, by our tests."], "values": {"conductivity_W_per_m_K": 6.2, "conductivity_by_axis_W_per_m_K": {"a": 8.8, "b": 4.6, "c": 4.2}, "principal_conductivities_W_per_m_K": [4.2, 4.6, 9.8], "isotopically_pure_conductivity_W_per_m_K": 6.2, "conductivity_in_100_nm_grains_W_per_m_K": 5.0, "conductivity_by_axis_within_one_100_nm_grain_W_per_m_K": {"a": 7.2, "b": 3.5, "c": 3.5}, "frequency_below_which_heat_is_carried_in_100_nm_grains_cm-1": {"50%": 102, "90%": 307}, "percent_of_heat_by_the_lowest_three_branches_in_100_nm_grains": 58, "lattice_thermal_diffusivity_mm2_per_s": 2.0, "isochoric_heat_capacity_MJ_per_m3_K": 3.02, "heat_carriers": {"median_free_path_nm": 16, "median_speed_km_per_s": 4.0, "median_lifetime_ps": 3.6, "percent_of_heat_capacity_that_carries_half_the_heat": 1.3}, "heat_carriers_along_the_best_direction": {"median_speed_km_per_s": 4.5, "median_lifetime_ps": 2.8, "percent_of_heat_capacity_that_carries_half_the_heat": 0.81}, "heat_carriers_along_the_worst_direction": {"median_speed_km_per_s": 2.2, "median_lifetime_ps": 3.4, "percent_of_heat_capacity_that_carries_half_the_heat": 0.86}, "frequency_below_which_heat_is_carried_cm-1": {"50%": 85, "90%": 230}, "percent_of_heat_by_frequency_cm-1": {"0 to 50": 23, "50 to 100": 35, "100 to 150": 22, "150 to 200": 8, "200 to 250": 3, "250 to 300": 1, "300 to 350": 1, "350 to 400": 1, "400 to 450": 1, "over 450": 4}, "percent_of_heat_by_branch": {"1": 21, "2": 25, "3": 20, "4": 5, "5": 2, "6": 3, "7 to 42": 24}, "modes_that_carry_the_most_heat": [{"branch": 2, "at": "q = (1/5, 1/9, 0)", "equivalent_wavevectors": 4, "frequency_cm-1": 51, "speed_km_per_s": 6.5, "lifetime_ps": 13, "percent_of_heat": 2.5}, {"branch": 2, "at": "q = (0, 1/9, 1/7)", "equivalent_wavevectors": 4, "frequency_cm-1": 39, "speed_km_per_s": 7.0, "lifetime_ps": 12, "percent_of_heat": 2.4}, {"branch": 3, "at": "q = (0, 1/9, 0)", "equivalent_wavevectors": 2, "frequency_cm-1": 45, "speed_km_per_s": 7.5, "lifetime_ps": 19, "percent_of_heat": 2.1}, {"branch": 2, "at": "q = (0, 0, 1/7)", "equivalent_wavevectors": 2, "frequency_cm-1": 35, "speed_km_per_s": 7.7, "lifetime_ps": 12, "percent_of_heat": 1.8}, {"branch": 1, "at": "q = (0, 1/9, 1/7)", "equivalent_wavevectors": 4, "frequency_cm-1": 37, "speed_km_per_s": 3.7, "lifetime_ps": 27, "percent_of_heat": 1.6}, {"branch": 2, "at": "q = (1/5, 0, 0)", "equivalent_wavevectors": 2, "frequency_cm-1": 24, "speed_km_per_s": 2.6, "lifetime_ps": 79, "percent_of_heat": 1.5}, {"branch": 1, "at": "q = (0, 1/9, 0)", "equivalent_wavevectors": 2, "frequency_cm-1": 16, "speed_km_per_s": 2.8, "lifetime_ps": 98, "percent_of_heat": 1.5}, {"branch": 1, "at": "q = (1/5, 1/9, −1/7)", "equivalent_wavevectors": 4, "frequency_cm-1": 38, "speed_km_per_s": 3.6, "lifetime_ps": 25, "percent_of_heat": 1.4}], "heat_capacity_weighted_anharmonic_linewidth_percent_of_frequency": 3.4, "cubic_forces_at_classical_thermal_displacements_percent_of_harmonic": 18, "four_phonon_percent_of_heat_carrying_phonons_scattering": 12, "tunnelling_percent_of_conductivity": 13}, "structure": {"cell": {"a": 8.514, "b": 6.193, "c": 7.339, "beta": 115.41}, "sites": [["Hf", "4e", 0, 0.4636, 0.25], ["Te", "4a", 0, 0, 0], ["O", "4e", 0, 0.1047, 0.25], ["O", "8f", 0.0122, 0.3045, 0.966], ["O", "8f", 0.2409, 0.023, 0.6256]], "relaxed_in": "r²SCAN", "starting_structure": "a calculated one from the Alexandria database"}, "ground_state": {"method": "r²SCAN", "program": "dft", "energy_above_hull_meV_per_atom": 0, "magnetic_order": "none"}, "notes_on_the_results": {"notes": ["The direction of the lowest principal value lies 1° from c.", "The conductivity would be 13% higher without four-phonon scattering, and 1% lower in the relaxation-time approximation.", "Our own correction for the longest sound waves, which phono3py's mesh samples poorly, gives 10% of the conductivity.", "The grains' walls are taken to scatter every phonon. The conductivity in grains includes 0.78 W/(m K) of tunnelling, which was calculated again with the walls' scattering added to the modes' widths. The values by axis within one grain include tunnelling.", "Tunnelling isn't calculated again for the mean values without four-phonon scattering and with one isotope of each element, but is held at 0.78 W/(m K).", "By the fitted force constants, the lowest optical mode at Γ is 94 cm⁻¹, with 99% of its kinetic energy on O (53% on O3 and 42% on O2); and the lowest mode of the waves that double the cell, at q = (1/2, 1/2, 0), is 54 cm⁻¹, with 99% of its kinetic energy on O (55% on O3 and 24% on O1). A mode can be low because its atoms are heavy, so these shares needn't show which atom is held most loosely.", "A separate calculation of its harmonic spectrum, by frozen waves, found no imaginary mode at its own wavevectors."]}, "run_times": {"this_property": ["Drawing of randomly displaced supercells: 2 s on 4 vCPUs (AMD EPYC).", "r²SCAN single point, 46 runs: from 10 s (42 atoms, 4 k-points) to 1.7 min (70 atoms, 4 k-points) on 4 vCPUs, summing to 15 min.", "r²SCAN single point, 58 runs: from 7 s (56 atoms, 2×2×2 k-mesh) to 34 s (70 atoms, 2×2×2 k-mesh) on 16 vCPUs, summing to 14 min.", "r²SCAN DFPT permittivity and Born charges with their ground state (14 atoms, 98 k-points, further k-points of its own for the field's response): 16 s on 16 vCPUs (AMD EPYC).", "phono3py and FourPhonon, phonon Boltzmann transport with three-phonon scattering and randomly sampled four-phonon processes, after a fit of force constants to given forces (14 atoms, 630 three-phonon q-points): 8.1 min on 16 vCPUs (Intel Xeon).", "Together these used 7.0 vCPU-hours."]}}